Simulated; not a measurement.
{"title": "The residual resistivity of Rh2Si (space group Pnma) with vacancies on sites of Si, 6.2 for each 100 of all its sites, which is 19% of its Si sites", "composition, at.%": {"Si": 28.9, "Rh": 71.1}, "the perfect crystal": "Rh2Si (space group Pnma), Pnma (62)", "series": ["The residual resistivity of Rh2Si (space group Pnma) with vacancies on sites of Si", "The residual resistivity of Rh2Si (space group Pnma) with defects, about 6 for each 100 of all the crystal's sites", "The residual resistivity of silicides with vacancies on sites of Si, about 6 for each 100 of all the crystal's sites"], "method": "The Kubo–Greenwood formula, summed by our own script on the levels and velocities of plane-wave PAW DFT in VASP 6.6.1, in r²SCAN, PBEsol and LDA, all on structures that PBEsol relaxed at 400 eV on 2×2×2 k-points. Each method has one self-consistent run on each cell, on 8 other inequivalent k-points, at 400 eV, with a Gaussian smearing of 0.1 eV and the PBE PAW datasets Si and Rh. The runs have no spin, and no moments were tried. A periodic cell conducts perfectly by itself, so each one's conductivity, as a mean over directions, was summed with an added scattering rate η of 0.1 to 0.5 eV (a Lorentzian's half width), and fitted to 1/(ρ + aη) + cη. The result is the cells' mean ρ, and the extrapolation is our own. The atoms are at rest, so it leaves out phonons, as well as grain boundaries, surfaces, spin–orbit coupling and localisation beyond the cell.", "structures found by": "Three supercells of different shapes each had 64 Si and 128 Rh sites. In each, 12 random Si atoms were taken out. Each cell was shaken and relaxed on the learned potential PET-MAD, and PBEsol then relaxed its atoms and its cell. The disorder is frozen in, and wasn't annealed. We didn't calculate whether the crystal would hold so much, or would hold it in this form, so a real film may instead have other defects, clusters or a second phase.", "our tests": "We compared about 680 of our results with about 3 defects for each 100 sites, in PBEsol, with the dilute limit by another method and program, which they needn't match exactly. In hosts with ample carriers, about 530 defects with no spin gave a median of 0.99 times that limit, with four fifths between 0.78 and 1.22 times, and all between 0.3 and 2.5. Another 70 weak scatterers, whose limit is under 5 µΩ·cm, gave 0.8 to 2.3 times, and 34 that were run with spin 0.2 to 1.9. In semimetals and other hosts with few carriers, 46 gave 0.1 to 3.3 times. That leaves out the cases that we call unresolved and ten whose guests lay in another place, and no larger amount was compared. The functionals share these errors, so their spread is no bound on them.", "lab check": "This method narrowly passed its lab check on crystals. r²SCAN (or PBEsol, for three with moments) was off by a factor of 1.32 on average, where our limit for passing is 1.35, against the measured residual resistivities of 21 crystals with 2 to 26% of vacancies or solutes. It gave 0.6 to 1.3 times the measured value, but 3.5 times for one nitride whose perfect crystal is unstable. It put in the right order all ten pairs that differ only in amount, and whose measured values differ by over 20%. None had interstitials or exchanged atoms, and none was of NiAl, TiN, Ru, Mo, Rh or Ir.", "doubts": ["Some of these results are doubtful; see the notes after them."], "results": {"r²SCAN": {"the residual resistivity, in µΩ·cm": 85.9, "the same from each cell alone, µΩ·cm": [87.0, 86.4, 84.1], "the same from η of 0.2 to 0.6 eV, µΩ·cm": 91.9, "the same for the perfect crystal, which should give zero, µΩ·cm": 20.4, "states at the Fermi level, per eV and atom": 0.68, "the perfect crystal's states there": 0.73}, "PBEsol": {"the residual resistivity, in µΩ·cm": 85.8, "the same from each cell alone, µΩ·cm": [87.4, 86.4, 83.6], "the same from η of 0.2 to 0.6 eV, µΩ·cm": 92.0, "the same for the perfect crystal, which should give zero, µΩ·cm": 20.6, "states at the Fermi level, per eV and atom": 0.74, "the perfect crystal's states there": 0.78}, "LDA": {"the residual resistivity, in µΩ·cm": 85.5, "the same from each cell alone, µΩ·cm": [87.1, 86.1, 83.2], "the same from η of 0.2 to 0.6 eV, µΩ·cm": 91.6, "the same for the perfect crystal, which should give zero, µΩ·cm": 20.5, "states at the Fermi level, per eV and atom": 0.74, "the perfect crystal's states there": 0.79}}, "the methods' range, as % of their mean": 0, "the resistivity over the number of defects for each 100 of all the sites, µΩ·cm": {"r²SCAN": 14, "PBEsol": 14, "LDA": 14}, "the relaxed cells, in PBEsol": {"density, g/cm³": 10.1, "the perfect crystal's density, g/cm³": 9.98, "swelling over the perfect crystal with as many sites, % by volume (unsure by 0.5 points or more)": -3.4, "the largest principal strain of any cell against the perfect crystal, at equal volumes, % (unsure by up to 2 points)": 1.0, "rms move of the atoms from their sites, Å": 0.1, "shortest and typical distance from an atom of the first element to the nearest of the second, Å": {"Si–Si": [3.1, 3.31], "Si–Rh": [2.36, 2.39], "Rh–Rh": [2.53, 2.69]}}, "the first cell": {"vectors, Å": [[5.253, -11.756, 0.009], [10.501, 7.835, 0.033], [0.039, 0.007, 14.605]], "atoms, Å": [["Si", 4.06, 0.97, 2.92], ["Si", 6.33, -8.77, 4.38], ["Si", 8.98, -8.79, 6.58], ["Si", 6.45, -8.82, 11.7], ["Si", 1.64, 0.98, 8.02], ["Si", 8.96, -8.85, 13.94], ["Si", 9.46, -6.77, 3.01], ["Si", 6.7, -6.88, 0.8], ["Si", 9.08, -4.83, 6.53], ["Si", 9.44, -6.84, 10.23], ["Si", 6.29, -4.83, 11.65], ["Si", 6.79, -6.8, 8.05], ["Si", 8.98, -4.89, 13.88], ["Si", 6.45, -1.0, 4.5], ["Si", 6.8, -2.95, 0.85], ["Si", 9.39, -2.92, 10.16], ["Si", 6.64, -2.89, 8.1], ["Si", 8.93, -0.98, 13.87], ["Si", 9.52, 0.96, 3.0], ["Si", 6.41, 2.97, 4.41], ["Si", 6.75, 0.98, 0.8], ["Si", 9.08, 2.91, 6.57], ["Si", 9.33, 0.99, 10.22], ["Si", 6.29, 2.87, 11.66], ["Si", 6.68, 0.93, 8.05], ["Si", 9.01, 2.94, 13.88], ["Si", 9.43, 4.87, 2.98], ["Si", 6.73, 4.92, 0.8], ["Si", 14.24, -4.89, 6.59], ["Si", 9.39, 4.92, 10.2], ["Si", 11.62, -4.88, 11.73], ["Si", 6.76, 4.9, 8.05], ["Si", 14.34, -4.86, 13.9], ["Si", 14.69, -2.93, 2.93], ["Si", 11.59, -1.02, 4.41], ["Si", 11.93, -2.93, 0.85], ["Si", 14.23, -1.02, 6.6], ["Si", 14.58, -2.95, 10.18], ["Si", 11.62, -0.98, 11.74], ["Si", 14.32, -0.98, 13.92], ["Si", 12.02, 0.95, 0.82], ["Si", 3.8, -4.91, 6.48], ["Si", 4.19, -6.87, 10.19], ["Si", 11.68, 2.94, 11.71], ["Si", 12.02, 0.94, 8.05], ["Si", 3.82, -4.88, 13.84], ["Si", 4.18, -2.98, 2.96], ["Si", 1.22, -0.99, 4.42], ["Si", 1.54, -2.93, 0.73], ["Si", 1.27, -0.98, 11.69], ["Si", 1.65, -2.93, 8.02], ["Si", 3.79, -0.98, 13.9], ["Rh", 5.36, -8.73, 2.18], ["Rh", 5.12, 1.01, 5.16], ["Rh", 7.98, -8.79, 1.56], ["Rh", 2.52, 1.0, 5.75], ["Rh", 1.7, 1.0, 3.07], ["Rh", 8.76, -8.76, 4.2], ["Rh", 4.36, 0.97, 0.54], ["Rh", 6.15, -8.78, 6.77], ["Rh", 5.41, -8.83, 9.49], ["Rh", 5.17, 0.91, 12.44], ["Rh", 8.02, -8.76, 8.82], ["Rh", 2.57, 0.93, 13.06], ["Rh", 1.94, 0.99, 10.44], ["Rh", 8.84, -8.84, 11.49], ["Rh", 4.29, 0.97, 7.85], ["Rh", 6.22, -8.89, 14.11], ["Rh", 5.33, -5.0, 2.35], ["Rh", 10.44, -6.73, 5.18], ["Rh", 7.98, -4.91, 1.56], ["Rh", 7.77, -6.79, 5.79], ["Rh", 7.06, -6.79, 3.18], ["Rh", 8.62, -4.77, 4.19], ["Rh", 9.62, -6.85, 0.59], ["Rh", 6.18, -4.86, 6.73], ["Rh", 5.38, -4.85, 9.39], ["Rh", 10.41, -6.82, 12.48], ["Rh", 8.03, -4.8, 8.77], ["Rh", 7.79, -6.88, 13.13], ["Rh", 7.03, -6.82, 10.46], ["Rh", 8.73, -4.87, 11.46], ["Rh", 9.64, -6.81, 7.82], ["Rh", 6.17, -4.91, 14.14], ["Rh", 5.41, -0.98, 2.23], ["Rh", 10.38, -3.03, 5.11], ["Rh", 8.02, -1.01, 1.63], ["Rh", 7.8, -2.82, 5.95], ["Rh", 7.08, -3.0, 3.25], ["Rh", 8.85, -1.05, 4.27], ["Rh", 9.55, -2.94, 0.58], ["Rh", 5.88, -0.99, 6.8], ["Rh", 5.36, -0.99, 9.48], ["Rh", 10.37, -2.93, 12.48], ["Rh", 8.0, -1.0, 8.66], ["Rh", 7.74, -2.94, 13.11], ["Rh", 6.99, -2.84, 10.46], ["Rh", 8.68, -0.98, 11.44], ["Rh", 9.82, -2.87, 7.76], ["Rh", 6.2, -0.98, 14.13], ["Rh", 5.38, 2.92, 2.21], ["Rh", 10.43, 0.94, 5.22], ["Rh", 8.0, 2.97, 1.53], ["Rh", 7.77, 0.87, 5.88], ["Rh", 7.09, 0.97, 3.2], ["Rh", 8.79, 2.91, 4.23], ["Rh", 9.6, 0.96, 0.57], ["Rh", 6.11, 2.93, 6.78], ["Rh", 5.35, 2.9, 9.42], ["Rh", 10.38, 1.0, 12.45], ["Rh", 8.01, 2.9, 8.78], ["Rh", 7.75, 1.0, 13.12], ["Rh", 6.96, 0.89, 10.44], ["Rh", 8.72, 2.96, 11.48], ["Rh", 9.66, 0.93, 7.82], ["Rh", 6.12, 2.95, 14.11], ["Rh", 10.59, -4.81, 2.33], ["Rh", 10.43, 4.9, 5.17], ["Rh", 13.26, -4.87, 1.53], ["Rh", 7.78, 4.87, 5.85], ["Rh", 7.02, 4.95, 3.18], ["Rh", 13.93, -4.9, 4.2], ["Rh", 9.66, 4.92, 0.55], ["Rh", 11.49, -4.84, 6.78], ["Rh", 10.67, -4.86, 9.41], ["Rh", 10.43, 4.93, 12.43], ["Rh", 13.3, -4.91, 8.83], ["Rh", 7.78, 4.93, 13.17], ["Rh", 6.99, 4.89, 10.44], ["Rh", 13.98, -4.89, 11.51], ["Rh", 9.73, 4.88, 7.84], ["Rh", 11.36, -4.87, 14.17], ["Rh", 10.62, -1.04, 2.21], ["Rh", 5.13, -10.78, 5.13], ["Rh", 13.26, -1.01, 1.58], ["Rh", 12.98, -2.92, 5.82], ["Rh", 12.3, -3.0, 3.23], ["Rh", 14.02, -0.92, 4.2], ["Rh", 15.0, -2.93, 0.56], ["Rh", 11.33, -1.06, 6.82], ["Rh", 10.62, -0.95, 9.48], ["Rh", 5.19, -10.79, 12.39], ["Rh", 13.24, -1.01, 8.79], ["Rh", 13.04, -2.92, 13.2], ["Rh", 12.22, -2.93, 10.42], ["Rh", 14.01, -0.99, 11.51], ["Rh", 14.96, -2.95, 7.84], ["Rh", 11.34, -0.97, 14.13], ["Rh", 10.65, 2.94, 2.2], ["Rh", 5.14, -6.74, 5.02], ["Rh", 2.75, -4.9, 1.5], ["Rh", 13.02, 0.94, 5.83], ["Rh", 12.28, 1.01, 3.21], ["Rh", 3.33, -4.98, 4.12], ["Rh", 4.34, -6.86, 0.57], ["Rh", 11.45, 2.93, 6.75], ["Rh", 10.66, 2.91, 9.47], ["Rh", 5.17, -6.89, 12.49], ["Rh", 2.79, -4.95, 8.77], ["Rh", 13.03, 0.99, 13.15], ["Rh", 12.31, 0.97, 10.46], ["Rh", 3.58, -4.88, 11.45], ["Rh", 4.43, -6.86, 7.77], ["Rh", 11.4, 2.95, 14.12], ["Rh", 10.65, 6.83, 2.22], ["Rh", 5.17, -3.04, 5.13], ["Rh", 2.77, -1.02, 1.58], ["Rh", 2.55, -2.97, 5.75], ["Rh", 1.77, -3.0, 3.15], ["Rh", 3.59, -1.0, 4.28], ["Rh", 4.43, -2.96, 0.55], ["Rh", 0.93, -0.98, 6.79], ["Rh", 10.71, 6.87, 9.53], ["Rh", 5.17, -2.89, 12.45], ["Rh", 2.84, -0.98, 8.83], ["Rh", 2.58, -2.91, 13.08], ["Rh", 1.88, -2.97, 10.42], ["Rh", 3.66, -1.01, 11.39], ["Rh", 4.29, -2.92, 7.82], ["Rh", 0.97, -0.93, 14.11]]}, "notes_on_the_results": {"doubts": ["The perfect crystal should give zero, but gives 20 µΩ·cm in r²SCAN, 21 µΩ·cm in PBEsol and 21 µΩ·cm in LDA, as the fit can take low transitions between a crystal's own bands for scattering, and a distorted host may truly scatter. This value may be too high by about as much.", "Even with no defects, the shaken crystal's atoms ended 0.04 Å (rms) from the sites that another functional gave, so the host is unstable, or its structure depends on the functional. Its own distortion is in these values and in the perfect crystal's."]}, "run_times": ["relaxations with the learned potential PET-MAD, and not DFT, 4 runs (180 to 192 atoms): 28 to 57 s each on 4 vCPUs (AMD EPYC, Intel Xeon).", "PBEsol relaxation, in VASP, 4 runs (180 to 192 atoms): 1,463 to 2,905 s each on 32 vCPUs (AMD EPYC, Intel Xeon).", "r²SCAN single point with optical matrix elements, in VASP, 6 runs (180 to 192 atoms): 1,739 to 3,127 s each on 32 vCPUs (AMD EPYC, Intel Xeon).", "PBEsol single point with optical matrix elements, in VASP, 6 runs (180 to 192 atoms): 846 to 2,618 s each on 32 vCPUs (AMD EPYC, Intel Xeon).", "LDA single point with optical matrix elements, in VASP, 6 runs (180 to 192 atoms): 1,731 to 2,558 s each on 32 vCPUs (AMD EPYC)."]}